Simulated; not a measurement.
{"property": "energy of a planar fault", "host": "CoAl", "host_structure": "B2", "fault": "antiphase boundary on (1 1 0), with a shift of 1/2[1 -1 1]", "condition": "−2% of biaxial strain", "series": ["The antiphase boundary on (1 1 0), with a shift of 1/2[1 -1 1] in B2 CoAl, by biaxial strain"], "definition": "The energy is the excess over the perfect crystal, for each unit of the fault's area. As it relaxed, its two sides moved 0.6 Å sideways from the ideal structure's. The strain lies in the fault's plane, and the crystal is free along the normal.", "method": "r²SCAN, with plane waves and PAW, in a periodic cell of 24 atoms with no vacuum, and one fault in its 24 Å. Its structure was searched for in the unstrained neutral crystal. The learned potential PET-MAD relaxed 4 shaken starts, and 4 in cells doubled in the plane. r²SCAN relaxed the ideal structure, the potential's lowest and a shake of the best, with the atoms and the cell's third vector free. No atom was added or removed. The best was then shaken and relaxed again with the biaxial strain, so a quite different form that this favours would be missed. The plane waves faded out smoothly about a cutoff of 510 eV, with Gaussian smearing of 0.2 eV, and energies are taken to zero width. It was relaxed on 15×11×2 (generalised) k-points, and its energy is on 29×21×4 (generalised). r²SCAN gives the perfect crystal a moment of up to 0.16 μB an atom, though it isn't a magnet, so every run was without spin. PBEsol, RPBE and LDA repeated it as single points on r²SCAN's structures, at 390, 390 and 390 eV. The structures were scaled by 1.000 for PBEsol, 1.018 for RPBE and 0.989 for LDA, which brings the pure host to that functional's own volume. There is no spin–orbit coupling, and no vibration or temperature. Neighbours are listed out to 2.98 Å, or to 1.22 times the nearest one's distance if that is more.", "known_errors": "This method missed its check against measurements. On 15 faults in eight ordered metals the median error was 41% (57 mJ/m²), 13 were too high, seven of them twofold or more, and only 52 of 75 pairs were in the right order. Cells half as long again moved 14 faults' energies by 1.2 mJ/m² (0.5%) on average, and at most by 9 (2.5%). A search with about three times the starts changed none of 19 boundaries drawn at random. A metal's expansion is an estimate, corrected by the finer mesh's stress and a guessed stiffness, and can differ by 0.05 Å from its relaxed structure's. The effect of strain or of carriers hasn't been checked against measurements.", "fault_energy_mJ_per_m2": {"r2SCAN": 1247, "PBEsol": 1077, "RPBE": 962, "LDA": 1128}, "agreement": "The methods agree on the sign. They span 285, or 26% of their mean size.", "at_the_fault_r2SCAN": {"energy_for_each_cell_of_the_plane_meV": 842.7, "area_of_that_cell_ang2": 10.83, "on_the_coarser_mesh_mJ_per_m2": 1250, "expansion_along_the_normal_ang": 0.17, "nearest_inequivalent_atoms": [{"element": "Co", "height_ang": -5.12, "neighbours_ang": "4 Al at 2.396, 2 Al at 2.438, 2 Al at 2.470, 2 Co at 2.767, 1 Co at 2.789, 1 Co at 2.801, 1 Co at 2.806, 1 Co at 2.811", "bader_charge_e": -2.12}, {"element": "Al", "height_ang": -5.11, "neighbours_ang": "4 Co at 2.396, 2 Co at 2.422, 2 Co at 2.450, 2 Al at 2.767, 1 Al at 2.806, 1 Al at 2.811, 1 Al at 2.818, 1 Al at 2.834", "bader_charge_e": 2.17}, {"element": "Co", "height_ang": -3.12, "neighbours_ang": "2 Al at 2.393, 2 Al at 2.400, 2 Al at 2.422, 2 Al at 2.462, 2 Co at 2.767, 2 Co at 2.789, 1 Co at 2.801, 1 Co at 2.883", "bader_charge_e": -2.19}, {"element": "Al", "height_ang": -3.07, "neighbours_ang": "2 Co at 2.393, 2 Co at 2.400, 2 Co at 2.434, 2 Co at 2.470, 1 Al at 2.747, 2 Al at 2.767, 1 Al at 2.818, 1 Al at 2.827, 1 Al at 2.834", "bader_charge_e": 2.16}, {"element": "Al", "height_ang": -1.09, "neighbours_ang": "2 Co at 2.391, 2 Co at 2.402, 2 Co at 2.462, 1 Co at 2.513, 2 Al at 2.687, 1 Al at 2.747, 2 Al at 2.767, 1 Al at 2.827", "bader_charge_e": 2.02}, {"element": "Co", "height_ang": -1.07, "neighbours_ang": "2 Al at 2.391, 2 Al at 2.402, 2 Al at 2.434, 1 Al at 2.513, 2 Co at 2.663, 2 Co at 2.767, 1 Co at 2.789, 1 Co at 2.883", "bader_charge_e": -2.06}]}, "perfect_crystal_r2SCAN": {"space_group": "Pm-3m (221)", "unstrained_cell_to_which_the_indices_refer": {"a_ang": 2.823, "b_ang": 2.823, "c_ang": 2.823, "alpha": 90.0, "beta": 90.0, "gamma": 90.0}, "bulk_modulus_at_fixed_shape_and_sites_GPa": 198, "stress_xx_yy_zz_GPa_tension_positive": [-9.1, -10.8, 0.0], "atoms": [{"element": "Co", "neighbours_ang": "4 Al at 2.396, 4 Al at 2.445, 2 Co at 2.767, 4 Co at 2.809", "bader_charge_e": -2.17}, {"element": "Al", "neighbours_ang": "4 Co at 2.396, 4 Co at 2.445, 2 Al at 2.767, 4 Al at 2.809", "bader_charge_e": 2.17}]}, "structure_r2SCAN": {"space_group": "C2/m (12)", "cell_ang": [[2.767, 0.0, 0.0], [0.0, 3.913, 0.0], [-1.383, -1.41, 24.359]], "atoms_ang": ["Co 0.005 1.689 0.943", "Al 1.388 -0.267 0.944", "Co 0.005 -0.268 2.959", "Al 1.388 1.688 2.960", "Co 0.005 1.687 4.972", "Al 1.388 -0.270 4.978", "Co 0.005 -0.272 6.986", "Al 1.388 1.683 6.994", "Co 0.005 1.675 8.982", "Al 1.388 -0.286 9.032", "Co 0.005 -0.349 11.034", "Al 1.388 1.614 11.017", "Co 1.388 0.361 13.196", "Al 0.005 2.311 13.213", "Co 1.388 2.250 15.248", "Al 0.005 0.298 15.198", "Co 1.388 0.284 17.244", "Al 0.005 2.242 17.237", "Co 1.388 2.238 19.259", "Al 0.005 0.282 19.252", "Co 1.388 0.280 21.271", "Al 0.005 2.237 21.271", "Co 1.388 2.236 23.287", "Al 0.005 0.280 23.287"]}, "run_times": ["r²SCAN relaxation of the perfect crystal, in the DFT code (2 atoms): 21 s on 8 vCPUs (AMD EPYC).", "a search of a boundary's structures on the learned potential PET-MAD (24 atoms): 32 s on 16 vCPUs (AMD EPYC).", "r²SCAN relaxation of a fault, with single points of it and of the perfect crystal, in the DFT code (24 atoms): 317 s on 16 vCPUs (AMD EPYC).", "r²SCAN relaxation of a fault under its strain or carriers, with single points of it and of the perfect crystal, in the DFT code (24 atoms): 1,450 s on 16 vCPUs (Intel Xeon).", "PBEsol search for the perfect crystal's volume, in the DFT code (2 atoms): 4 s on 8 vCPUs (AMD EPYC).", "PBEsol single points on r²SCAN's structures, in the DFT code (24 atoms): 123 s on 16 vCPUs (Intel Xeon).", "RPBE search for the perfect crystal's volume, in the DFT code (2 atoms): 7 s on 8 vCPUs (AMD EPYC).", "RPBE single points on r²SCAN's structures, in the DFT code (24 atoms): 124 s on 16 vCPUs (Intel Xeon).", "LDA search for the perfect crystal's volume, in the DFT code (2 atoms): 5 s on 8 vCPUs (AMD EPYC).", "LDA single points on r²SCAN's structures, in the DFT code (24 atoms): 110 s on 16 vCPUs (Intel Xeon)."]}